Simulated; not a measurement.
{"formula": "Na2FeF5", "space_group": "C2/c", "property": "effective masses", "method": {"name": "r²SCAN+U without spin–orbit coupling or phonons, as the bare bands' conductivity masses, averaged over each edge's carriers at 300 K", "program": "The DFT code and BoltzTraP2 26.3.1"}, "notes": ["A carrier's mass is the harmonic mean over directions.", "The distance to the next band is the least at one k-point, among the states within 0.1 eV of the edge.", "The moments are held in their order, which a real crystal may have lost at 300 K. Another order, even of nearly the same energy, can halve or double a heavy mass.", "Values are capped at 50 mₑ. A heavier mass is only rough, and the interpolation's noise can make it far too light.", "These masses can depend strongly on the U, and with the same U two codes differed by a quarter in one of our tests. Real carriers in such a crystal may hop as small polarons, which are left out.", "Coordinates of k are in the reciprocal axes of the conventional cell.", "The remaining notes are on the crystal's structure and ground state.", "In our tests on five chlorides and bromides, the gap in r²SCAN with a U was up to 1.5 eV too narrow. We have tested no fluoride, whose gap may be several eV too narrow.", "r²SCAN+U can choose the wrong magnetic order, or give one to a crystal that really has none."], "caution": "Some of these results are doubtful; see the notes after them.", "values": {"electron_mass_mₑ": "over 50", "electron_masses_by_direction_mₑ": {"at 10° from [10−1]": "over 50", "at 16° from [101]": "over 50", "along b": "over 50"}, "electron_density_of_states_mass_mₑ": "over 50", "conduction_bottom_at": "zone-boundary point k = (0.5, 0.5, −0.5)", "distance_to_the_next_conduction_band_of_its_spin_eV": 0.02, "hole_mass_mₑ": "over 50", "hole_masses_by_direction_mₑ": {"at 2° from a": 34, "along b": 46, "at 2° from the normal to the ab plane": "over 50"}, "hole_density_of_states_mass_mₑ": 30, "effective_density_of_valence_states_at_300_K_per_cm3": 4e+21, "valence_top_at": "Γ", "distance_to_the_next_valence_band_of_its_spin_eV": 0.79}, "structure": {"cell": {"a": 11.516, "b": 5.398, "c": 7.442, "beta": 113.36}, "sites": [["Na", "8f", 0.1393, 0.5006, 0.2575], ["Fe", "4a", 0, 0, 0], ["F", "4e", 0, 0.8475, 0.25], ["F", "8f", 0.0713, 0.3059, 0.4613], ["F", "8f", 0.1647, 0.1358, 0.1354]], "relaxed_in": "r²SCAN+U (U = 2.5 eV on Fe)", "starting_structure": "a calculated one from the Alexandria database"}, "ground_state": {"method": "r²SCAN+U", "program": "dft", "energy_above_hull_meV_per_atom": 11, "magnetic_order": "antiferromagnetic"}, "notes_on_the_results": {"notes": ["The conduction band comes within 0.02 eV of its bottom at the zone-boundary point k = (0, 0, 0.5) too.", "Electrons, whose edge lies at the zone-boundary point k = (0.5, 0.5, −0.5): 380 mₑ at 10° from [10−1], 870 at 16° from [101] and 1300 along b, with a harmonic mean of 660. Their band comes within 0.02 eV of that edge at the zone-boundary point k = (0, 0, 0.5), where the gap counts as direct. Their density-of-states mass, with all bands and valleys, is 52 mₑ. At the edge's own wavevector, the next band of its spin lies 0.03 eV higher. Among the states within 0.1 eV of the edge, that vertical distance falls to about 0.02 eV.", "The valence band comes within 0.02 eV of its top at the zone-boundary point k = (0, 0, 0.5) too.", "Holes, whose edge lies at Γ: 33.7 mₑ at 2° from a, 46.4 along b and 510 at 2° from the normal to the ab plane, with a harmonic mean of 56. Their band comes within 0.02 eV of that edge at the zone-boundary point k = (0, 0, 0.5), where the gap counts as direct. Their density-of-states mass, with all bands and valleys, is 29.6 mₑ. At the edge's own wavevector, the next band of its spin lies 0.92 eV lower. Among the states within 0.1 eV of the edge, that vertical distance falls to about 0.79 eV."], "on_the_method": {"known_error": "We have no test on magnets or on bands as narrow as its electrons' and holes', whose masses depend strongly on the functional and the U, and whose real carriers often hop as small polarons."}}, "run_times": {"this_property": ["r²SCAN+U single point with band energies, 5 runs (16 atoms, 200 k-points, spin-polarised): from 13 s (bands at 122 k-points) to 46 s (bands at 320 k-points) on 16 vCPUs, summing to 2.4 min.", "BoltzTraP2, band interpolation and Boltzmann transport (16 atoms, 8 bands, 122 irreducible k-points): 6 s on 4 vCPUs (AMD EPYC).", "Together these used 38 vCPU-minutes."]}}